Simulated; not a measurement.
{"formula": "C16H8F6", "space_group": "C2/c", "property": "band gap", "method": {"name": "HSE06, without phonons or spin–orbit coupling, but for the values that name the coupling", "program": "dft", "known_error": "In our tests on crystals of molecules or rare-gas atoms, HSE06's gap was 2 to 4.6 eV narrower than our G₀W₀'s and 3.8 narrower than one measured band gap, though 0.3 above one edge of absorption."}, "values": {"band_gap_eV": 4.06, "gap_type": "direct", "valence_top_at": "Γ", "conduction_bottom_at": "Γ", "least_direct_gap_eV": 4.06, "band_gap_with_spin_orbit_eV": 4.06}, "structure": {"cell": {"a": 11.451, "b": 13.26, "c": 8.108, "beta": 97.29}, "sites": [["C", "4e", 0, 0.1101, 0.25], ["C", "4e", 0, 0.3195, 0.25], ["C", "8f", 0.0639, 0.1625, 0.1436], ["C", "8f", 0.0646, 0.267, 0.1448], ["C", "8f", 0.1508, 0.3736, 0.6737], ["C", "8f", 0.1577, 0.2701, 0.6712], ["C", "8f", 0.2066, 0.4319, 0.5611], ["C", "8f", 0.2213, 0.2204, 0.5567], ["C", "8f", 0.2307, 0.1142, 0.5516], ["H", "8f", 0.1033, 0.411, 0.7635], ["H", "8f", 0.1157, 0.225, 0.7585], ["H", "8f", 0.1873, 0.0696, 0.6381], ["H", "8f", 0.1999, 0.4867, 0.064], ["F", "4e", 0, 0.0097, 0.25], ["F", "4e", 0, 0.4199, 0.25], ["F", "8f", 0.1241, 0.1125, 0.0395], ["F", "8f", 0.1285, 0.3169, 0.0455]], "relaxed_in": "r²SCAN+rVV10", "starting_structure": "a measured one from the Crystallography Open Database"}, "ground_state": {"method": "r²SCAN+rVV10", "program": "dft", "energy_above_hull_meV_per_atom": 319, "band_gap_eV": 3.36, "magnetic_order": "none"}, "notes_on_the_results": {"notes": ["Spin–orbit coupling doesn't change the gap in r²SCAN on this structure, and so is taken not to change HSE06's.", "The remaining notes are on the crystal's structure and ground state.", "Its volume ends 8% smaller than in the measured structure from which it began. The calculation leaves out thermal and zero-point expansion."]}, "run_times": {"this_property": ["HSE06 single point with band energies (60 atoms, 12 k-points, bands at 3 k-points): 27 s on 16 vCPUs (Intel Xeon).", "r²SCAN single point, 2 runs (60 atoms): 9 s (16 k-points) and 18 s (75 k-points) on 16 vCPUs (Intel Xeon).", "r²SCAN single point with band energies, 2 runs (60 atoms, 16 k-points): 13 s (bands at 5 k-points) and 27 s (bands at 50 k-points) on 16 vCPUs (Intel Xeon).", "r²SCAN+SOC single point with band energies (60 atoms, 16 k-points, with a search for the band edges over many further k-points): 42 s on 16 vCPUs (Intel Xeon).", "Together these used 36 vCPU-minutes.", "Of these, the runs added for a study of the band edges with spin–orbit coupling (methods run: r²SCAN, r²SCAN+SOC) used 29 vCPU-minutes.", "A calculation may also rest on runs that weren't added for it."]}}